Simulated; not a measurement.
{"formula": "CaLaAgTe3", "space_group": "P2_1/m", "property": "large polarons", "method": {"name": "r²SCAN+rVV10, by Fröhlich's model and Feynman's solution of it, from the band masses, the Born charges and the vibrations at Γ, with the response to a field in r²SCAN", "program": "dft", "known_error": "In our tests on six simple semiconductors and halides, the electrons' coupling lay within 20% of the value that follows from measurements in five (listed by Devreese, arXiv:cond-mat/0004497) and was half of it in CuCl (whose measured phonon we took from memory), and holes, edges of d or f bands and compounds of Pb, Bi or Po weren't tested."}, "notes": ["Spin–orbit coupling is left out. Where an edge is made of the levels of Te, other than s levels, it can change that carrier's mass severalfold, and the other values change with the mass.", "Masses are in electron masses, at the polar phonons' energy from each band edge, and α is the Fröhlich coupling. The model leaves out short-range forces, which can trap a carrier whatever its α.", "Here k is in the reciprocal vectors of the cell that is given.", "The remaining notes are on the crystal's structure and ground state.", "r²SCAN+rVV10 puts Cu's and Ag's filled d levels too high, so such a compound's gap is typically 0.6 to 1.1 eV too narrow, and can close.", "With spin–orbit coupling a gap in r²SCAN+rVV10 is usually too narrow, so it needn't be nearer the real one than the gap without."], "caution": "Some of these results are doubtful; see the notes after them.", "structure": {"cell": {"a": 8.944, "b": 4.37, "c": 9.805, "beta": 102.97}, "sites": [["Ag", "2e", 0.0803, 0.25, 0.0794], ["Ca", "2e", 0.6685, 0.25, 0.6651], ["La", "2e", 0.1865, 0.25, 0.7419], ["Te", "2e", 0.0867, 0.25, 0.3697], ["Te", "2e", 0.5815, 0.25, 0.3374], ["Te", "2e", 0.7459, 0.25, 0.9963]], "relaxed_in": "r²SCAN+rVV10", "starting_structure": "a calculated one from the Alexandria database"}, "values": {"electron_frohlich_coupling": 0.94, "electron_polaron_binding_meV": 19, "electron_polaron_mass_m_e": 0.49, "hole_frohlich_coupling": 1.03, "hole_polaron_binding_meV": 21, "hole_polaron_mass_m_e": 0.57, "mean_longitudinal_polar_phonon_meV": 21}, "ground_state": {"method": "r²SCAN+rVV10", "program": "dft", "energy_above_hull_meV_per_atom": 21, "magnetic_order": "none"}, "notes_on_the_results": {"notes": ["ε∞ is 8.35 and ε₀ is 15.2, and 1/ε∞ − 1/ε₀, as a mean over directions, is 0.0538. The longitudinal polar modes that screen most lie between 14 and 26 meV.", "Electrons, at the zone-boundary point k = (0, 0, 0.5): the conductivity mass is 0.41, and α uses ⟨√m⟩² = 0.45. Summed over the polar modes, α is 0.94, and with a mean phonon of 20 meV the length √(ħ/2mω) is 20.3 Å. The polaron is bound by 19.5 meV, and its mass is 0.49. With the band's anisotropy, the coupling is taken to add to the polaron's mass as α = 1.06 would in a round band. By direction and band, the masses run from about 0.27 to 1.3 or more, so one mass stands for them only roughly.", "Holes, at Γ: the conductivity mass is 0.45, and α uses ⟨√m⟩² = 0.54. Summed over the polar modes, α is 1.03, and with a mean phonon of 20 meV the length √(ħ/2mω) is 18.5 Å. The polaron is bound by 21.3 meV, and its mass is 0.57. With the band's anisotropy, the coupling is taken to add to the polaron's mass as α = 1.31 would in a round band. By direction and band, the masses run from about 0.21 to 1.6 or more, so one mass stands for them only roughly. Another valley at a point near k = (0.48, 0, −0.47), 0.14 eV further from the gap, is left out.", "With so narrow a calculated gap, ε∞ and a light band's mass can be far off, and the polarons' values with them."]}, "run_times": {"this_property": ["r²SCAN+rVV10 finite-difference Γ-point phonons with their ground state (12 atoms, 72 k-points): 3.1 min on 16 vCPUs (AMD EPYC).", "r²SCAN DFPT permittivity and Born charges with their ground state (12 atoms, 72 k-points, further k-points of its own for the field's response): 1.7 min on 16 vCPUs (AMD EPYC).", "r²SCAN+rVV10 single point with band energies, 5 runs (12 atoms, 72 k-points): from 9 s (bands at 5 k-points) to 23 s (bands at 105 k-points) on 16 vCPUs (AMD EPYC), summing to 73 s.", "Together these used 96 vCPU-minutes."]}}